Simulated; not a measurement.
{"formula": "ZnSc6Se5", "space_group": "C2/m", "property": "relaxed structure and formation energy", "method": {"name": "r²SCAN", "program": "dft", "known_error": "On compounds other than oxides and halides in our tests, it missed measured formation enthalpies by 0.06 eV per atom and volumes by 1.6% on average. Its competing phases and elements may have used any of our builds. Put on one zero, their energies agreed within 0.13 meV per atom in nine of ten, but about one magnetic run in fifty ended in another state."}, "notes": ["A learned potential took the relaxation's first steps, and DFT finished it. No distortion of lower symmetry was looked for, except any that an order of spins or orbitals brings, so the crystal may be unstable against one.", "The hull is built from a list of measured and predicted phases of these elements, in the same method. Most of those were relaxed by a learned potential and then loosely by DFT, which in a few left the potential's cell as it was.", "In our tests the cohesive energies of 22 transition metals missed by 0.4 eV per atom on average, and a compound carries its elements' errors in proportion.", "The states at the Fermi level are averaged over about 0.1 eV.", "A label such as Sc1 counts that element's sites, in the structure's order.", "Our list of phases has no other structure of this formula, so none was compared."], "values": {"formation_energy_eV_per_atom": -1.585, "energy_above_hull_meV_per_atom": 12, "cohesive_energy_eV_per_atom": 4.77, "band_gap_eV": 0.0, "states_at_fermi_level_per_eV_per_atom": 0.37, "unenhanced_sommerfeld_coefficient_mJ_per_K2_per_mol_of_atoms": 0.86, "density_g_per_cm3": 4.94, "volume_Å3_per_atom": 20.46, "magnetic_order": "none", "dimensions_of_bonding": 3, "is_polar": false, "nearest_neighbours_Å": {"Zn–Sc": 2.63, "Sc–Se": 2.74}, "neighbours": {"Zn": "6 Sc at 2.63 Å [octahedron]", "Sc1": "1 Zn at 2.63 Å and 5 Se (2 at 2.74, 2 at 2.77 and 1 at 2.84 Å)", "Sc2": "1 Zn at 2.63 Å and 5 Se (4 at 2.74 and 1 at 2.80 Å)", "Se1": "6 Sc (4 at 2.74 and 2 at 2.84 Å)", "Se2": "6 Sc at 2.74 Å", "Se3": "6 Sc (2 at 2.74, 2 at 2.77 and 2 at 2.80 Å)"}, "shortest_distances_of_other_pairs_Å": {"Sc–Sc": 3.72}, "lowest_mixture_of_other_formulas": [{"formula": "ScSe", "space_group": "P6_3/mmc", "share_of_atoms": 0.833, "formation_energy_eV_per_atom": -1.836, "structure_is_by_analogy": true}, {"formula": "ScZn", "space_group": "Pm-3m", "share_of_atoms": 0.167, "formation_energy_eV_per_atom": -0.407, "structure_is_from": "the Materials Project"}], "energy_above_that_mixture_meV_per_atom": 12}, "structure": {"cell": {"a": 6.699, "b": 11.595, "c": 6.707, "beta": 109.48}, "sites": [["Zn", "2a", 0, 0, 0], ["Sc", "4i", 0.2396, 0, 0.7582], ["Sc", "8j", 0.2403, 0.1603, 0.2411], ["Se", "2d", 0, 0.5, 0.5], ["Se", "4g", 0, 0.3341, 0], ["Se", "4h", 0, 0.1708, 0.5]], "relaxed_in": "r²SCAN", "before_relaxation": {"source": "a calculated one from the Alexandria database", "space_group": "C2/m", "cell": {"a": 6.724, "b": 11.629, "c": 6.705, "beta": 109.51}, "sites": [["Zn", "2a", 0, 0, 0], ["Sc", "4i", 0.2429, 0, 0.7556], ["Sc", "8j", 0.2432, 0.1627, 0.2434], ["Se", "2d", 0, 0.5, 0.5], ["Se", "4g", 0, 0.3343, 0], ["Se", "4h", 0, 0.1701, 0.5]]}}, "notes_on_the_results": {"notes": ["Through its 5 Se, each Sc shares edges with 8 Sc, and corners with 9 Sc (Sc–Se–Sc 85 to 180°). That count leaves out Zn.", "The formation energy is relative to hcp Zn, hcp Sc (ferromagnetic in r²SCAN, unlike the real metal; the moments lower that metal by about 40 meV per Sc atom) and trigonal Se.", "The ScSe in the mixture lies 33 meV per atom below a measured form, which is in space group Fm-3m (COD 1537916).", "No lower state came from starting with parallel spins."]}, "run_times": {"relaxation_and_ground_state": ["The learned potential PET-MAD, first guess at the structure, which DFT may not use (12 atoms): 11 s on 4 vCPUs (AMD EPYC).", "r²SCAN single point, 2 runs (12 atoms): 17 s (135 k-points, light settings) and 20 s (36 k-points, spin-polarised) on 4 vCPUs (AMD EPYC).", "r²SCAN single point, 3 runs (12 atoms): from 9 s (135 k-points, spin-polarised, light settings) to 14 s (448 k-points) on 16 vCPUs (AMD EPYC), summing to 35 s.", "r²SCAN relaxation (12 atoms, 180 k-points, 5 steps): 20 s on 16 vCPUs (AMD EPYC).", "r²SCAN single point with band energies (12 atoms, 192 k-points, bands at 269 k-points): 27 s on 16 vCPUs (AMD EPYC).", "Together these used 25 vCPU-minutes."]}}